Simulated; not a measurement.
{"material": "amorphous Al₇₅Ba₂₅ oxide", "family": "amorphous high-κ oxides", "design": {"base": "Al", "second": "Ba", "second_percent": 25, "third": null, "third_percent": 0, "fourth": null, "fourth_percent": 0, "nitrogen": 0}, "nominal_atomic_percent": {"Al": 31.58, "Ba": 10.53, "O": 57.89}, "method": "The learned potential PET-MAD-S 1.6 cooled 6 melts of about 101 atoms (starting temperature 3600 to 4400 K) at 79 to 96 K/ps, with its pressure corrected to DFT's, to 45% of their starting temperature, and then to 300 K in a few ps. r²SCAN+rVV10 then relaxed each glass's atoms and volume at 0 K. Springs kept the hot anions from pairing. So fast a quench leaves more disorder than a real glass has, and the composition may really crystallise or unmix. VASP then calculated the cells in r²SCAN+rVV10 at one k-point, without spin. A cell counts as relaxed if no force is over 0.15 eV/Å. A learned potential proposes how the ions follow a strain or a field, and directions in which it slides are pinned. That can leave one cell's modulus a fifth too high. The moduli are Voigt's averages, an upper bound. Neighbours are counted within 1.32 times the cation's usual distance to its three nearest anions, and their means are over the cations. The mean bond length averages each kind of bond's median. The formation energy is from the elements' crystals and molecules, whose runs had their own cutoff and k-meshes, with no correction. The electrons' responses are plain r²SCAN's. The spectrum is of independent electrons on a finer mesh, with the empty bands raised by HSE06's shift. Tauc's line is fitted where α is 30,000 to 200,000 per cm, and no gap is given where it ends well below the cells' lowest transitions. The index is at 633 nm, from ε∞ in a finite field, with that spectrum's dispersion.", "check_against_measurements": {"summary": "Against measurements on dense films and bulk glasses of oxides and oxynitrides, this method's mean error, and its root-mean-square error in a change, were: density 1% low and 5% (45 cases); Young's modulus 18% low and 21% (29 cases); index 1% high and 3% (34 cases); dielectric constant κ 3% low and 37% (76 cases); Tauc gap 13% low and 23% (31 cases, and 1 with no value). Over amorphous materials of all sorts, they were 1% high and 2% for 50 bond lengths, and 1% high and 13% for 53 coordination numbers. No formation energy or thermal conductivity was compared.", "properties": {"density": {"bar": "met", "least_change_taken_as_resolved": "12%"}, "Young's modulus": {"bar": "missed, with an error in a change of 21% (23% among films), against a bar of 11% and 64% for predicting no change", "least_change_taken_as_resolved": "26%"}, "refractive index": {"bar": "missed, with an error in a change of 4.1% among films, against a bar of 3.5% and 19% for predicting no change", "least_change_taken_as_resolved": "7%"}, "dielectric constant κ": {"bar": "missed, with an error in a change of 37% (45% among films), against a bar of 15% and 90% for predicting no change", "least_change_taken_as_resolved": "57%"}, "Tauc gap": {"bar": "missed, with an error in a change of 23%, against a bar of 9% and 39% for predicting no change", "least_change_taken_as_resolved": "26%"}, "mean bond length": {"bar": "missed, with an error in a change of 2.7% among films, against a bar of 2% and 22% for predicting no change", "least_change_taken_as_resolved": "4%"}, "mean coordination number": {"bar": "missed, with an error in a change of 13% (15% among films), against a bar of 10% and 69% for predicting no change", "least_change_taken_as_resolved": "17%"}}}, "density_g_per_cm3": {"mean": 3.798, "standard_error": 0.026, "cells": 6}, "youngs_modulus_gpa": {"mean": 83.121, "standard_error": 2.946, "cells": 6}, "refractive_index": {"mean": 1.693, "standard_error": 0.008, "cells": 4}, "static_dielectric_constant": {"mean": 10.173, "standard_error": 0.564, "cells": 4}, "tauc_gap_ev": {"mean": 5.538, "standard_error": 0.027, "cells": 4}, "mean_coordination": {"mean": 5.074, "standard_error": 0.036, "cells": 6}, "mean_bond_length_angstrom": {"mean": 2.184, "standard_error": 0.007, "cells": 6}, "formation_energy_ev_per_atom": {"mean": -3.247, "standard_error": 0.009, "cells": 6}, "reuss_lower_bound_on_youngs_modulus_gpa": 75.34, "neighbours": {"Al": {"O": {"number": 4.146, "median_distance_angstrom": 1.772}}, "Ba": {"O": {"number": 7.859, "median_distance_angstrom": 2.836}}, "O": {"Al": {"number": 2.261, "median_distance_angstrom": 1.772}, "Ba": {"number": 1.429, "median_distance_angstrom": 2.836}}}, "spectrum": {"note": "Near and below the gap it includes the defect states that so fast a quench leaves.", "photon_energy_ev": [4.5, 5.0, 5.5, 6.0, 6.5, 7.0, 7.5, 8.0, 8.5], "epsilon_2": [0.001, 0.005, 0.035, 0.131, 0.318, 0.602, 1.054, 1.492, 1.986]}, "notes_on_the_results": {"remarks": ["HSE06's highest filled and lowest empty levels at Γ, which may be a defect's, lie 4.38, 5.06, 5.12, 5.14 eV apart in the cells. It puts the six levels on each side of the gap 1.06 eV further apart, on average, than r²SCAN does.", "Tauc's line is fitted to the cells' mean r²SCAN spectrum of independent electrons, raised by that much, where α is 30,000 to 200,000 cm⁻¹. α first reaches 10,000 cm⁻¹ at 5.75 eV and 100,000 cm⁻¹ at 7.00 eV.", "The cells' own indices are 1.671, 1.706, 1.701, 1.696, and those cells' mean density is 3.804 g/cm³."]}, "run_times": ["melt and quench on the learned potential PET-MAD-S 1.6 (with VASP's single points, to correct its pressure), 6 runs (100 to 102 atoms): 6,919 to 9,547 s each on 4 vCPUs (AMD EPYC).", "r²SCAN+rVV10 relaxation in VASP, 6 runs (100 to 102 atoms): 376 to 1,545 s each on 16 vCPUs (AMD EPYC, Intel Xeon).", "r²SCAN response to a field in VASP, 4 runs (100 to 102 atoms): 933 to 1,976 s each on 16 vCPUs (AMD EPYC).", "r²SCAN+rVV10 force constants in VASP, 4 runs (100 to 102 atoms): 624 to 834 s each on 16 vCPUs (AMD EPYC).", "r²SCAN+rVV10 elastic constants in VASP, 6 runs (100 to 102 atoms): 773 to 2,609 s each on 16 vCPUs (AMD EPYC, Intel Xeon).", "HSE06 levels in VASP, 4 runs (100 to 102 atoms): 161 to 258 s each on 16 vCPUs (AMD EPYC, Intel Xeon).", "r²SCAN optical spectrum in VASP, 4 runs (100 to 102 atoms): 402 to 875 s each on 16 vCPUs (AMD EPYC, Intel Xeon)."]}